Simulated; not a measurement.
{"formula": "Y2MnPt4Al3", "space_group": "P-4m2", "property": "plasma frequency and Fermi velocity", "method": {"name": "r²SCAN", "program": "The DFT code and BoltzTraP2 26.3.1", "known_error": "In our tests on 28 metals, its plasma frequencies missed the measured ones by 13% in the median and were mostly too high, most of all in the magnets Fe and FeSn, at 1.7 and 2.6 times the measured."}, "notes": ["BoltzTraP2 interpolated the bands from 918 irreducible k-points. The sums over the Fermi surface are at 300 K, without spin–orbit coupling. The plasma frequency is Drude's, unscreened. All electrons are taken to have one mean free path λ, which isn't calculated. Correlations that make electrons heavier are left out.", "These are the figures of the magnetic order that is given, and can change much with that order.", "The remaining notes are on the crystal's structure and ground state.", "r²SCAN can give a metal moments that are too large, or that the real one lacks, and can choose the wrong order."], "values": {"plasma_frequency_eV": 2.37, "rms_fermi_velocity_1e5_m_per_s": 2.63, "resistivity_times_mean_free_path_1e-16_ohm_m2": 26.3, "lowest_plasma_frequency_eV": 2.23, "highest_plasma_frequency_eV": 2.44, "resistivity_times_mean_free_path_along_best_axis_1e-16_ohm_m2": 25.8, "resistivity_times_mean_free_path_along_worst_axis_1e-16_ohm_m2": 27.6}, "structure": {"cell": {"a": 4.111, "c": 10.801}, "sites": [["Y", "2g", 0, 0.5, 0.2495], ["Mn", "1a", 0, 0, 0], ["Pt", "1c", 0.5, 0.5, 0.5], ["Pt", "1d", 0, 0, 0.5], ["Pt", "2g", 0, 0.5, 0.8573], ["Al", "1b", 0.5, 0.5, 0], ["Al", "2g", 0, 0.5, 0.6306]], "relaxed_in": "r²SCAN", "starting_structure": "a calculated one from the Alexandria database"}, "ground_state": {"method": "r²SCAN", "program": "dft", "energy_above_hull_meV_per_atom": 32, "magnetic_order": "antiferromagnetic"}, "notes_on_the_results": {"notes": ["The plasma frequency is 2.44 eV in the ab plane and 2.23 along c, with a root mean square of 2.37. On their own k-mesh, these sums have 0.57 states per eV and atom at the Fermi level.", "The resistivity times λ is 25.8 × 10⁻¹⁶ Ω m² in the ab plane and 27.6 along c, with a harmonic mean of 26.3."]}, "run_times": {"this_property": ["r²SCAN single point with band energies, 11 runs (20 atoms, 243 k-points, spin-polarised): from 63 s (bands at 161 k-points) to 7.1 min (bands at 320 k-points) on 16 vCPUs, summing to 38 min.", "BoltzTraP2, band interpolation and Boltzmann transport, 5 runs (20 atoms, 18 bands): from 3 s (30 irreducible k-points) to 12 s (918 irreducible k-points) on 4 vCPUs (AMD EPYC), summing to 32 s.", "Together these used 10 vCPU-hours."]}}